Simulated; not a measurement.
{"formula": "Sr3Pt4Sb4", "space_group": "Immm", "property": "Bader charges", "method": {"name": "r²SCAN+rVV10, with Bader's analysis of the density", "program": "our DFT code", "known_error": "In our tests on over 100 crystals, our DFT code's and VASP's mean charges of an element differed by 0.01 e in the median, and by about 0.3 e at most, in perchlorates, where our DFT code's match a calculation with all the electrons."}, "notes": ["Sites are numbered by element in the order of the structure's list, and are given only where an element's atoms differ by 0.05 e or more.", "A Bader charge is not an oxidation state: in a salt it's usually smaller, and in an alloy it also counts how the atoms share the space.", "Our own script averages the atoms' charges, and gives any maximum of the density on a bond between two like atoms of a non-metal or metalloid to those atoms.", "Electrons between the atoms, as in an electride, count as an atom's unless the density has a maximum there.", "The values leave out spin–orbit coupling."], "values": {"mean_charges_e": {"Sr": 1.44, "Pt": -1.06, "Sb": -0.02}, "charges_of_unlike_sites_e": {"Pt1": -0.91, "Pt2": -1.22, "Sb1": -0.4, "Sb2": 0.36}, "mean_basin_volumes_Å3": {"Sr": 19.2, "Pt": 27.5, "Sb": 27.0}}, "structure": {"cell": {"a": 4.554, "b": 4.617, "c": 26.234}, "sites": [["Sr", "2a", 0, 0, 0], ["Sr", "4j", 0.5, 0, 0.3491], ["Pt", "4i", 0, 0, 0.2498], ["Pt", "4j", 0.5, 0, 0.0986], ["Sb", "4i", 0, 0, 0.4447], ["Sb", "4j", 0.5, 0, 0.1974]], "relaxed_in": "r²SCAN+rVV10", "starting_structure": "a calculated one from the Alexandria database"}, "ground_state": {"method": "r²SCAN+rVV10", "program": "our DFT code", "energy_above_hull_meV_per_atom": 34, "magnetic_order": "none"}, "run_times": {"this_property": ["Our DFT code, r²SCAN+rVV10 single point with Bader charges (11 atoms, 324 k-points): 20 s on 16 vCPUs (AMD EPYC)."]}}